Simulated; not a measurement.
{"formula": "La", "space_group": "P6_3/mmc", "property": "dilute substitutional solute", "of": {"solute": "Cu"}, "method": {"name": "r²SCAN supercell, relaxed in a fixed cell and corrected for its strain", "program": "dft", "known_error": "In pure non-magnetic metals, plain r²SCAN missed 22 measured heats of solution by 0.13 eV on average and up to 0.5, 32 changes of volume by 0.6 Å³ and up to 3.8, with transition metals' the worst, and 18 bindings with a vacancy by 0.07 eV and up to 0.2, and all three heats at saturation were 0.3 to 0.7 eV too high."}, "notes": ["Those differ slightly, which adds to the error of any difference between the runs, and can by itself fail a check.", "One atom of Cu took the place of one of La in a supercell of 48 atoms that repeats every 12.0 Å, and the atoms were relaxed in the fixed cell. Each of two unlike sites was calculated.", "An element's sites are numbered in the order in which the structure lists them."], "values": {"heat_of_solution_from_its_element_eV": null, "heat_of_solution_at_saturation_eV": null, "change_of_volume_Å3_per_solute_atom": null, "strongest_binding_with_a_neighbouring_vacancy_eV": null}, "structure": {"cell": {"a": 3.782, "c": 12.036}, "sites": [["La", "2a", 0, 0, 0], ["La", "2c", "1/3", "2/3", 0.25]], "relaxed_in": "r²SCAN", "starting_structure": "a measured one from the Crystallography Open Database"}, "ground_state": {"method": "r²SCAN", "program": "dft", "energy_above_hull_meV_per_atom": 0, "magnetic_order": "none"}, "notes_on_the_results": {"notes": ["With the Cu on La2, a check fails. The crystal itself has a lower form, into which the defect lets it relax. With the atom put back, the supercell of 48 atoms relaxes to 4 meV per atom under the crystal, or 0.21 eV in all. There La has moved furthest, by 0.32 Å, and to within 0.1 Å the space group is P-62m. In a metal, so small a gain may come from the sampling of k-points. With a lone vacancy of La1, a check fails. One La lies 9.7 Å away, about as far as the supercell reaches, yet its bond to one La, which is 8.9 Å from the defect, goes from 3.78 to 3.51 Å. So the distortion may be that of the defect and its copies together, and a lone one's may differ. The crystal itself has a lower form, into which the defect lets it relax. With the atom put back, the supercell of 48 atoms relaxes to 5 meV per atom under the crystal, or 0.24 eV in all. There La has moved furthest, by 0.30 Å, and to within 0.1 Å the space group is P6_3/m. In a metal, so small a gain may come from the sampling of k-points. So the numbers below are only as calculated, and none counts as a value.", "Its heat of solution on La2 is −0.22 eV, counted from fcc Cu (space group Fm-3m), so dissolving it gives off heat. The heat would be −0.12 eV on La1. At saturation the heat on La2 is 0.12 eV, with a chemical potential, counted from the element at 0 K, of −0.35 eV for Cu, in equilibrium with solid La₂Cu (structure by analogy). That heat depends on how stable solid La₂Cu really is, for which only a predicted structure was used. The higher the heat at saturation, the less dissolves.", "With the Cu on La2, relaxing moves the nearest atoms: 12 La by between 0.51 Å inwards and 0.24 Å outwards. The Cu stays on the site, and as nearest neighbours has 12 La at 3.27 to 3.97 Å. By the cell's stress and the host's bulk modulus, each atom of Cu would swell the crystal by 7.0 Å³, or 19% of a mean atom's volume. One La lies 8.3 Å away, about as far as the supercell reaches, yet its bond to one La, which is 8.3 Å from the defect, goes from 4.14 to 3.99 Å. So the distortion may be that of the defect and its copies together, and a lone one's may differ. The solute is set against the supercell relaxed without it, which lies 0.21 eV under the undistorted crystal. The Cu has next to no moment.", "On La1 the Cu would change the volume by −10.6 Å³, and has 12 La at 3.31 to 4.01 Å.", "Its binding energy with a vacancy of La1 at 3.72 Å is 0.07 eV, so they attract. There the Cu, which is on La2, moves 0.25 Å away from the empty site. With other neighbours it is 0.05 eV for La2 at 3.78 Å. Each is counted from the solute and the vacancy in cells of their own, with every cell corrected for its strain. A lone vacancy takes 1.43 eV on La2 and 1.52 eV on La1. Each cell is also set against the host as that relaxes once the cell's defects are undone. Against the undistorted host, the binding of 0.07 eV would be −0.14 eV. The binding of 0.07 eV is counted from cells with net moments of 1.1 μB for the pair, 0.0 for the lone vacancy and 0.0 for the lone Cu, which the real crystal may lack. The lone vacancy wasn't calculated with spin, so the pair's moment may be the vacancy's own, and the binding too high by what that gains. In the cell that gives the binding of 0.07 eV, one La lies 6.5 Å away, about as far as the supercell reaches, yet its bond to one La, which is 5.3 Å from the defect, goes from 3.78 to 3.94 Å. So the distortion may be that of the defect and its copies together, and a lone one's may differ.", "No site between the atoms was calculated. Each cell was relaxed again after the Cu, or a lone vacancy's neighbour, had been pushed 0.3 Å off its place, so that no symmetry could hold it. That lowered the cell's energy by 0.98 eV for the lone Cu on La2, 1.05 eV for the lone Cu on La1, 0.24 eV for the lone vacancy of La1, 0.74 eV for the pair with a vacancy of La2 at 3.78 Å and 0.34 eV for the lone vacancy of La2, and the results above are for those forms. A lower form may still have been missed. Zero-point motion and the entropy of vibrations are left out."]}, "run_times": {"this_property": ["Choice of a supercell: 3 s on 16 vCPUs (Intel Xeon).", "r²SCAN single point, 3 runs (4 atoms, 1,500 k-points): 8 to 15 s each on 4 vCPUs (AMD EPYC), summing to 37 s.", "r²SCAN single point, 9 runs: from 2.0 min (47 atoms, 5×5×5 k-mesh) to 20 min (48 atoms, 12 k-points, spin-polarised) on 16 vCPUs (AMD EPYC), summing to 89 min.", "r²SCAN single point, 2 runs (48 atoms, 5×5×5 k-mesh, spin-polarised): 30 to 38 min each on 32 vCPUs (AMD EPYC).", "r²SCAN relaxation in a fixed cell, 26 runs (12 k-points): from 34 s (48 atoms, 3 steps) to 51 min (48 atoms, spin-polarised, 13 steps) on 16 vCPUs (AMD EPYC), summing to 4.2 h.", "r²SCAN single point, 8 runs (5×5×5 k-mesh): from 41 min (48 atoms, spin-polarised) to 69 min (47 atoms) on 16 vCPUs (AMD EPYC), summing to 7.2 h.", "r²SCAN single point, 3 runs (47 atoms, 5×5×5 k-mesh, spin-polarised): 18 to 50 min each on 32 vCPUs (AMD EPYC), summing to 1.7 h.", "r²SCAN single point, 2 runs: 5.4 min (48 atoms, 5×5×5 k-mesh) and 13 min (47 atoms, 12 k-points, spin-polarised) on 16 vCPUs (AMD EPYC).", "r²SCAN relaxation in a fixed cell, 3 runs (12 k-points): from 3.4 min (48 atoms, 8 steps) to 51 min (47 atoms, spin-polarised, 14 steps) on 16 vCPUs (AMD EPYC), summing to 67 min.", "Together these used 319 vCPU-hours.", "Its runs, timed or not, include those on the perfect crystal, but not any shared ones behind its elements' energies and its competing phases."]}}